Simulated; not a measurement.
{"series": "A film of wurtzite AlN (0001), 8 cation planes thick, at the polar bulk's lattice, between Pt(111) electrodes", "what_changes": "the foreign atoms at the top face", "about": "These values are gathered from the members' own records, and the series may have further members that aren't given here. A pair of members is compared in the methods that have both. The methods disagree on it if two put it in opposite orders, each by more than any stated margin, and it's otherwise too close to tell if one is within that margin. Signs are counted likewise. A percentage is null where the mean size is within the margin. Agreement between methods doesn't show that they're right.", "quantities": [{"quantity": "the electron barrier at the top electrode, with the polarisation pointing towards it, with HSE06's band edges, in eV", "methods_and_checks": ["Each is a shorted, periodic stack at 0 K, relaxed in r²SCAN+rVV10 in VASP from one domain, with interfaces that the learned potential PET-MAD proposed. The other methods are single points on that structure. The electrodes are strained onto the film, by amounts and in cells that can differ between members. An alloy is one ordered arrangement. A stack with an electrode of pure Fe, Co or Ni has collinear spin, and any other has no spin, even if it's magnetic. A barrier is the distance from the Fermi level to the film's band edge, extrapolated to its outermost cations along the straight line of the electrostatic potential at its middle's atoms, whose slope is the field. In a polar (001) fluorite that line is fitted with a tail from each face, which falls to 31% a plane, so its field is the one that the middle would have without the faces' distortions. The values with HSE06's edges are r²SCAN+rVV10's, moved by HSE06's shift of the edge in the film's bulk, so for one bulk their changes are r²SCAN+rVV10's own. These ideal interfaces miss our marks against measured ones, which are rough, oxidised and full of defects. Our 52 barriers with HSE06's edges are a mean of 0.6 eV (28%) off, counting three that we couldn't calculate as wholly wrong, and their changes between electrodes 0.47 eV (94%), with 71% of signs right. In GaN the Fermi level always came out too near the valence band, by up to 1.2 eV. In our own tests, HSE06 in the whole stack differed from its edges alone by a mean of 0.15 eV, and by up to 0.7 (25%). An electrode twice as thick moved two stacks' barriers by up to 0.07 eV (3%), and Quantum ESPRESSO matched VASP's PBEsol barriers to a mean of 0.01 eV (under 1%). Faces of nearly the same energy can have very different barriers, and the search can miss a lower one. Between HfO₂, Hf₀.₅Zr₀.₅O₂ and ZrO₂ on one electrode, beyond the usual shift between those films, 30% of the barriers differed by over 0.25 eV (14% of their mean), and the worst by 2.5 eV, which can reverse the change on switching. So such a difference may come from the face that was found, and not from the film or electrode."], "members": [{"member": "1 N removed and 1 O added for each outermost cation", "note": "It has doubts on a distorted electrode and the k-mesh.", "HSE06's edges on r²SCAN+rVV10's line-up": 0.83}, {"member": "1/3 F added for each outermost cation", "note": "The film is reconstructed at the face that the polarisation points towards, which can move a barrier by several tenths of an eV. It has doubts on a distorted electrode. ", "HSE06's edges on r²SCAN+rVV10's line-up": 2.94}, {"member": "1/3 H added for each outermost cation", "note": "It has doubts on a distorted electrode.", "HSE06's edges on r²SCAN+rVV10's line-up": 3.47}, {"member": "1/3 N removed and 1/3 O added for each outermost cation", "note": "It has doubts on a distorted electrode and the k-mesh.", "HSE06's edges on r²SCAN+rVV10's line-up": 2.76}, {"member": "1/3 O added for each outermost cation", "note": "It has doubts on a distorted electrode and the k-mesh. ", "HSE06's edges on r²SCAN+rVV10's line-up": 2.23}, {"member": "no change", "note": "It has doubts on a distorted electrode.", "HSE06's edges on r²SCAN+rVV10's line-up": 3.56}]}, {"quantity": "the electron barrier at the top electrode, with the polarisation pointing towards it, in eV", "methods_and_checks": ["Each is a shorted, periodic stack at 0 K, relaxed in r²SCAN+rVV10 in VASP from one domain, with interfaces that the learned potential PET-MAD proposed. The other methods are single points on that structure. The electrodes are strained onto the film, by amounts and in cells that can differ between members. An alloy is one ordered arrangement. A stack with an electrode of pure Fe, Co or Ni has collinear spin, and any other has no spin, even if it's magnetic. A barrier is the distance from the Fermi level to the film's band edge, extrapolated to its outermost cations along the straight line of the electrostatic potential at its middle's atoms, whose slope is the field. In a polar (001) fluorite that line is fitted with a tail from each face, which falls to 31% a plane, so its field is the one that the middle would have without the faces' distortions. These ideal interfaces miss our marks against measured ones, which are rough, oxidised and full of defects. Our 52 barriers with HSE06's edges are a mean of 0.6 eV (28%) off, counting three that we couldn't calculate as wholly wrong, and their changes between electrodes 0.47 eV (94%), with 71% of signs right. In GaN the Fermi level always came out too near the valence band, by up to 1.2 eV. In our own tests, HSE06 in the whole stack differed from its edges alone by a mean of 0.15 eV, and by up to 0.7 (25%). An electrode twice as thick moved two stacks' barriers by up to 0.07 eV (3%), and Quantum ESPRESSO matched VASP's PBEsol barriers to a mean of 0.01 eV (under 1%). Faces of nearly the same energy can have very different barriers, and the search can miss a lower one. Between HfO₂, Hf₀.₅Zr₀.₅O₂ and ZrO₂ on one electrode, beyond the usual shift between those films, 30% of the barriers differed by over 0.25 eV (14% of their mean), and the worst by 2.5 eV, which can reverse the change on switching. So such a difference may come from the face that was found, and not from the film or electrode."], "members": [{"member": "1 N removed and 1 O added for each outermost cation", "note": "It has doubts on a distorted electrode and the k-mesh.", "r²SCAN+rVV10": 0.73, "PBEsol": 0.5, "LDA": 0.57, "RPBE": 0.55, "TASK": 1.2}, {"member": "1/3 F added for each outermost cation", "note": "The film is reconstructed at the face that the polarisation points towards, which can move a barrier by several tenths of an eV. It has doubts on a distorted electrode. ", "r²SCAN+rVV10": 2.85, "PBEsol": 2.42, "LDA": 2.5, "RPBE": 2.47, "TASK": 3.71}, {"member": "1/3 H added for each outermost cation", "note": "It has doubts on a distorted electrode.", "r²SCAN+rVV10": 3.37, "PBEsol": 2.86, "LDA": 2.94, "RPBE": 2.93, "TASK": 4.29}, {"member": "1/3 N removed and 1/3 O added for each outermost cation", "note": "It has doubts on a distorted electrode and the k-mesh.", "r²SCAN+rVV10": 2.67, "PBEsol": 2.24, "LDA": 2.31, "RPBE": 2.29, "TASK": 3.5}, {"member": "1/3 O added for each outermost cation", "note": "It has doubts on a distorted electrode and the k-mesh. ", "r²SCAN+rVV10": 2.14, "PBEsol": 1.75, "LDA": 1.83, "RPBE": 1.81, "TASK": 2.89}, {"member": "no change", "note": "It has doubts on a distorted electrode.", "r²SCAN+rVV10": 3.47, "PBEsol": 2.95, "LDA": 3.03, "RPBE": 3.02, "TASK": 4.4}], "agreement": {"margin": 0.05, "all methods": {"on_each_member's_sign": {"agree": 6, "disagree": 0}, "on_each_pair's_order": {"agree": 15, "disagree": 0}}, "PBEsol against r²SCAN+rVV10": {"on_each_member's_sign": {"agree": 6, "disagree": 0}, "on_each_pair's_order": {"agree": 15, "disagree": 0}, "mean_difference": -0.418, "mean_absolute_difference_as_percent_of_the_mean_size": 16.5, "mean_absolute_difference_in_changes_between_members_as_percent_of_their_mean_size": 10.3}, "LDA against r²SCAN+rVV10": {"on_each_member's_sign": {"agree": 6, "disagree": 0}, "on_each_pair's_order": {"agree": 15, "disagree": 0}, "mean_difference": -0.342, "mean_absolute_difference_as_percent_of_the_mean_size": 13.5, "mean_absolute_difference_in_changes_between_members_as_percent_of_their_mean_size": 10.1}, "RPBE against r²SCAN+rVV10": {"on_each_member's_sign": {"agree": 6, "disagree": 0}, "on_each_pair's_order": {"agree": 15, "disagree": 0}, "mean_difference": -0.36, "mean_absolute_difference_as_percent_of_the_mean_size": 14.2, "mean_absolute_difference_in_changes_between_members_as_percent_of_their_mean_size": 9.6}, "TASK against r²SCAN+rVV10": {"on_each_member's_sign": {"agree": 6, "disagree": 0}, "on_each_pair's_order": {"agree": 15, "disagree": 0}, "mean_difference": 0.793, "mean_absolute_difference_as_percent_of_the_mean_size": 31.3, "mean_absolute_difference_in_changes_between_members_as_percent_of_their_mean_size": 16.2}}}, {"quantity": "the electron barrier at the top electrode, with the polarisation pointing away from it, with HSE06's band edges, in eV", "methods_and_checks": ["Each is a shorted, periodic stack at 0 K, relaxed in r²SCAN+rVV10 in VASP from one domain, with interfaces that the learned potential PET-MAD proposed. The other methods are single points on that structure. The electrodes are strained onto the film, by amounts and in cells that can differ between members. An alloy is one ordered arrangement. A stack with an electrode of pure Fe, Co or Ni has collinear spin, and any other has no spin, even if it's magnetic. A barrier is the distance from the Fermi level to the film's band edge, extrapolated to its outermost cations along the straight line of the electrostatic potential at its middle's atoms, whose slope is the field. In a polar (001) fluorite that line is fitted with a tail from each face, which falls to 31% a plane, so its field is the one that the middle would have without the faces' distortions. The values with HSE06's edges are r²SCAN+rVV10's, moved by HSE06's shift of the edge in the film's bulk, so for one bulk their changes are r²SCAN+rVV10's own. These ideal interfaces miss our marks against measured ones, which are rough, oxidised and full of defects. Our 52 barriers with HSE06's edges are a mean of 0.6 eV (28%) off, counting three that we couldn't calculate as wholly wrong, and their changes between electrodes 0.47 eV (94%), with 71% of signs right. In GaN the Fermi level always came out too near the valence band, by up to 1.2 eV. In our own tests, HSE06 in the whole stack differed from its edges alone by a mean of 0.15 eV, and by up to 0.7 (25%). An electrode twice as thick moved two stacks' barriers by up to 0.07 eV (3%), and Quantum ESPRESSO matched VASP's PBEsol barriers to a mean of 0.01 eV (under 1%). Faces of nearly the same energy can have very different barriers, and the search can miss a lower one. Between HfO₂, Hf₀.₅Zr₀.₅O₂ and ZrO₂ on one electrode, beyond the usual shift between those films, 30% of the barriers differed by over 0.25 eV (14% of their mean), and the worst by 2.5 eV, which can reverse the change on switching. So such a difference may come from the face that was found, and not from the film or electrode."], "members": [{"member": "1 N removed and 1 O added for each outermost cation", "note": "It has doubts on a distorted electrode and the k-mesh.", "HSE06's edges on r²SCAN+rVV10's line-up": 2.87}, {"member": "1/3 F added for each outermost cation", "note": "The film is reconstructed at the face that the polarisation points towards, which can move a barrier by several tenths of an eV. It has doubts on a distorted electrode. ", "HSE06's edges on r²SCAN+rVV10's line-up": 3.15}, {"member": "1/3 H added for each outermost cation", "note": "It has doubts on a distorted electrode.", "HSE06's edges on r²SCAN+rVV10's line-up": 3.45}, {"member": "1/3 N removed and 1/3 O added for each outermost cation", "note": "It has doubts on a distorted electrode and the k-mesh.", "HSE06's edges on r²SCAN+rVV10's line-up": 3.48}, {"member": "1/3 O added for each outermost cation", "note": "It has doubts on a distorted electrode and the k-mesh. ", "HSE06's edges on r²SCAN+rVV10's line-up": 3.42}, {"member": "no change", "note": "It has doubts on a distorted electrode.", "HSE06's edges on r²SCAN+rVV10's line-up": 3.57}]}, {"quantity": "the electron barrier at the top electrode, with the polarisation pointing away from it, in eV", "methods_and_checks": ["Each is a shorted, periodic stack at 0 K, relaxed in r²SCAN+rVV10 in VASP from one domain, with interfaces that the learned potential PET-MAD proposed. The other methods are single points on that structure. The electrodes are strained onto the film, by amounts and in cells that can differ between members. An alloy is one ordered arrangement. A stack with an electrode of pure Fe, Co or Ni has collinear spin, and any other has no spin, even if it's magnetic. A barrier is the distance from the Fermi level to the film's band edge, extrapolated to its outermost cations along the straight line of the electrostatic potential at its middle's atoms, whose slope is the field. In a polar (001) fluorite that line is fitted with a tail from each face, which falls to 31% a plane, so its field is the one that the middle would have without the faces' distortions. These ideal interfaces miss our marks against measured ones, which are rough, oxidised and full of defects. Our 52 barriers with HSE06's edges are a mean of 0.6 eV (28%) off, counting three that we couldn't calculate as wholly wrong, and their changes between electrodes 0.47 eV (94%), with 71% of signs right. In GaN the Fermi level always came out too near the valence band, by up to 1.2 eV. In our own tests, HSE06 in the whole stack differed from its edges alone by a mean of 0.15 eV, and by up to 0.7 (25%). An electrode twice as thick moved two stacks' barriers by up to 0.07 eV (3%), and Quantum ESPRESSO matched VASP's PBEsol barriers to a mean of 0.01 eV (under 1%). Faces of nearly the same energy can have very different barriers, and the search can miss a lower one. Between HfO₂, Hf₀.₅Zr₀.₅O₂ and ZrO₂ on one electrode, beyond the usual shift between those films, 30% of the barriers differed by over 0.25 eV (14% of their mean), and the worst by 2.5 eV, which can reverse the change on switching. So such a difference may come from the face that was found, and not from the film or electrode."], "members": [{"member": "1 N removed and 1 O added for each outermost cation", "note": "It has doubts on a distorted electrode and the k-mesh.", "r²SCAN+rVV10": 2.78, "PBEsol": 2.36, "LDA": 2.45, "RPBE": 2.41, "TASK": 3.54}, {"member": "1/3 F added for each outermost cation", "note": "The film is reconstructed at the face that the polarisation points towards, which can move a barrier by several tenths of an eV. It has doubts on a distorted electrode. ", "r²SCAN+rVV10": 3.05, "PBEsol": 2.59, "LDA": 2.69, "RPBE": 2.64, "TASK": 3.93}, {"member": "1/3 H added for each outermost cation", "note": "It has doubts on a distorted electrode.", "r²SCAN+rVV10": 3.35, "PBEsol": 2.88, "LDA": 2.99, "RPBE": 2.93, "TASK": 4.24}, {"member": "1/3 N removed and 1/3 O added for each outermost cation", "note": "It has doubts on a distorted electrode and the k-mesh.", "r²SCAN+rVV10": 3.39, "PBEsol": 2.88, "LDA": 2.99, "RPBE": 2.94, "TASK": 4.3}, {"member": "1/3 O added for each outermost cation", "note": "It has doubts on a distorted electrode and the k-mesh. ", "r²SCAN+rVV10": 3.32, "PBEsol": 2.83, "LDA": 2.93, "RPBE": 2.89, "TASK": 4.23}, {"member": "no change", "note": "It has doubts on a distorted electrode.", "r²SCAN+rVV10": 3.48, "PBEsol": 2.98, "LDA": 3.09, "RPBE": 3.03, "TASK": 4.39}], "agreement": {"margin": 0.05, "all methods": {"on_each_member's_sign": {"agree": 6, "disagree": 0}, "on_each_pair's_order": {"agree": 12, "disagree": 0, "too_close_to_tell": 3}}, "PBEsol against r²SCAN+rVV10": {"on_each_member's_sign": {"agree": 6, "disagree": 0}, "on_each_pair's_order": {"agree": 12, "disagree": 0, "too_close_to_tell": 3}, "mean_difference": -0.475, "mean_absolute_difference_as_percent_of_the_mean_size": 14.7, "mean_absolute_difference_in_changes_between_members_as_percent_of_their_mean_size": 13.0}, "LDA against r²SCAN+rVV10": {"on_each_member's_sign": {"agree": 6, "disagree": 0}, "on_each_pair's_order": {"agree": 13, "disagree": 0, "too_close_to_tell": 2}, "mean_difference": -0.372, "mean_absolute_difference_as_percent_of_the_mean_size": 11.5, "mean_absolute_difference_in_changes_between_members_as_percent_of_their_mean_size": 10.3}, "RPBE against r²SCAN+rVV10": {"on_each_member's_sign": {"agree": 6, "disagree": 0}, "on_each_pair's_order": {"agree": 12, "disagree": 0, "too_close_to_tell": 3}, "mean_difference": -0.422, "mean_absolute_difference_as_percent_of_the_mean_size": 13.1, "mean_absolute_difference_in_changes_between_members_as_percent_of_their_mean_size": 11.6}, "TASK against r²SCAN+rVV10": {"on_each_member's_sign": {"agree": 6, "disagree": 0}, "on_each_pair's_order": {"agree": 13, "disagree": 0, "too_close_to_tell": 2}, "mean_difference": 0.877, "mean_absolute_difference_as_percent_of_the_mean_size": 27.2, "mean_absolute_difference_in_changes_between_members_as_percent_of_their_mean_size": 18.9}}}, {"quantity": "the upward polarisation in the film's middle, as a share of the bulk's at the same strain, after relaxing from the upward state", "methods_and_checks": ["Each is a shorted, periodic stack at 0 K, relaxed in r²SCAN+rVV10 in VASP from one domain, with interfaces that the learned potential PET-MAD proposed. The other methods are single points on that structure. The electrodes are strained onto the film, by amounts and in cells that can differ between members. An alloy is one ordered arrangement. A stack with an electrode of pure Fe, Co or Ni has collinear spin, and any other has no spin, even if it's magnetic. The barriers' changes on switching also miss our mark. Eight are a mean of 0.7 eV (130%) from measured ones, which is worse than guessing no change. SrRuO₃'s screening length on BaTiO₃ is 2.1 and 3.4 times two measured ones. An electrode twice as thick moved two stacks' changes by 0.05 eV (14 and 10%). Faces of nearly the same energy can have very different barriers, and the search can miss a lower one. Between HfO₂, Hf₀.₅Zr₀.₅O₂ and ZrO₂ on one electrode, beyond the usual shift between those films, 30% of the barriers differed by over 0.25 eV (14% of their mean), and the worst by 2.5 eV, which can reverse the change on switching. So such a difference may come from the face that was found, and not from the film or electrode."], "members": [{"member": "1 N removed and 1 O added for each outermost cation", "note": "It has doubts on a distorted electrode and the k-mesh.", "r²SCAN+rVV10": 0.94}, {"member": "1/3 F added for each outermost cation", "note": "The film is reconstructed at the face that the polarisation points towards, which can move a barrier by several tenths of an eV. It has doubts on a distorted electrode. ", "r²SCAN+rVV10": 0.99}, {"member": "1/3 H added for each outermost cation", "note": "It has doubts on a distorted electrode.", "r²SCAN+rVV10": 1.0}, {"member": "1/3 N removed and 1/3 O added for each outermost cation", "note": "It has doubts on a distorted electrode and the k-mesh.", "r²SCAN+rVV10": 0.98}, {"member": "1/3 O added for each outermost cation", "note": "It has doubts on a distorted electrode and the k-mesh. ", "r²SCAN+rVV10": 0.97}, {"member": "no change", "note": "It has doubts on a distorted electrode.", "r²SCAN+rVV10": 1.0}]}, {"quantity": "the downward polarisation in the film's middle, as a share of the bulk's at the same strain, after relaxing from the downward state", "methods_and_checks": ["Each is a shorted, periodic stack at 0 K, relaxed in r²SCAN+rVV10 in VASP from one domain, with interfaces that the learned potential PET-MAD proposed. The other methods are single points on that structure. The electrodes are strained onto the film, by amounts and in cells that can differ between members. An alloy is one ordered arrangement. A stack with an electrode of pure Fe, Co or Ni has collinear spin, and any other has no spin, even if it's magnetic. The barriers' changes on switching also miss our mark. Eight are a mean of 0.7 eV (130%) from measured ones, which is worse than guessing no change. SrRuO₃'s screening length on BaTiO₃ is 2.1 and 3.4 times two measured ones. An electrode twice as thick moved two stacks' changes by 0.05 eV (14 and 10%). Faces of nearly the same energy can have very different barriers, and the search can miss a lower one. Between HfO₂, Hf₀.₅Zr₀.₅O₂ and ZrO₂ on one electrode, beyond the usual shift between those films, 30% of the barriers differed by over 0.25 eV (14% of their mean), and the worst by 2.5 eV, which can reverse the change on switching. So such a difference may come from the face that was found, and not from the film or electrode."], "members": [{"member": "1 N removed and 1 O added for each outermost cation", "note": "It has doubts on a distorted electrode and the k-mesh.", "r²SCAN+rVV10": 1.01}, {"member": "1/3 F added for each outermost cation", "note": "The film is reconstructed at the face that the polarisation points towards, which can move a barrier by several tenths of an eV. It has doubts on a distorted electrode. ", "r²SCAN+rVV10": 1.01}, {"member": "1/3 H added for each outermost cation", "note": "It has doubts on a distorted electrode.", "r²SCAN+rVV10": 1.0}, {"member": "1/3 N removed and 1/3 O added for each outermost cation", "note": "It has doubts on a distorted electrode and the k-mesh.", "r²SCAN+rVV10": 1.0}, {"member": "1/3 O added for each outermost cation", "note": "It has doubts on a distorted electrode and the k-mesh. ", "r²SCAN+rVV10": 1.0}]}, {"quantity": "the top electrode's electron barrier with the polarisation pointing away from it, less that with it pointing towards it, in eV", "methods_and_checks": ["Each is a shorted, periodic stack at 0 K, relaxed in r²SCAN+rVV10 in VASP from one domain, with interfaces that the learned potential PET-MAD proposed. The other methods are single points on that structure. The electrodes are strained onto the film, by amounts and in cells that can differ between members. An alloy is one ordered arrangement. A stack with an electrode of pure Fe, Co or Ni has collinear spin, and any other has no spin, even if it's magnetic. A barrier is the distance from the Fermi level to the film's band edge, extrapolated to its outermost cations along the straight line of the electrostatic potential at its middle's atoms, whose slope is the field. In a polar (001) fluorite that line is fitted with a tail from each face, which falls to 31% a plane, so its field is the one that the middle would have without the faces' distortions. A cubic electrode on a perovskite starts from one registry in both polarities, and otherwise each polarity has its own lowest interfaces. A change in their bonding can outweigh the imperfect screening, and reverse the sign. The barriers' changes on switching also miss our mark. Eight are a mean of 0.7 eV (130%) from measured ones, which is worse than guessing no change. SrRuO₃'s screening length on BaTiO₃ is 2.1 and 3.4 times two measured ones. An electrode twice as thick moved two stacks' changes by 0.05 eV (14 and 10%). Faces of nearly the same energy can have very different barriers, and the search can miss a lower one. Between HfO₂, Hf₀.₅Zr₀.₅O₂ and ZrO₂ on one electrode, beyond the usual shift between those films, 30% of the barriers differed by over 0.25 eV (14% of their mean), and the worst by 2.5 eV, which can reverse the change on switching. So such a difference may come from the face that was found, and not from the film or electrode."], "members": [{"member": "1 N removed and 1 O added for each outermost cation", "note": "It has doubts on a distorted electrode and the k-mesh.", "r²SCAN+rVV10": 2.05, "PBEsol": 1.86, "LDA": 1.87, "RPBE": 1.85, "TASK": 2.34}, {"member": "1/3 F added for each outermost cation", "note": "The film is reconstructed at the face that the polarisation points towards, which can move a barrier by several tenths of an eV. It has doubts on a distorted electrode. ", "r²SCAN+rVV10": 0.2, "PBEsol": 0.17, "LDA": 0.19, "RPBE": 0.17, "TASK": 0.22}, {"member": "1/3 H added for each outermost cation", "note": "It has doubts on a distorted electrode.", "r²SCAN+rVV10": -0.02, "PBEsol": 0.02, "LDA": 0.05, "RPBE": -0.01, "TASK": -0.05}, {"member": "1/3 N removed and 1/3 O added for each outermost cation", "note": "It has doubts on a distorted electrode and the k-mesh.", "r²SCAN+rVV10": 0.72, "PBEsol": 0.63, "LDA": 0.68, "RPBE": 0.65, "TASK": 0.8}, {"member": "1/3 O added for each outermost cation", "note": "It has doubts on a distorted electrode and the k-mesh. ", "r²SCAN+rVV10": 1.18, "PBEsol": 1.08, "LDA": 1.1, "RPBE": 1.08, "TASK": 1.35}, {"member": "no change", "note": "It has doubts on a distorted electrode.", "r²SCAN+rVV10": 0.01, "PBEsol": 0.03, "LDA": 0.06, "RPBE": 0.02, "TASK": 0.0}], "agreement": {"margin": 0.05, "all methods": {"on_each_member's_sign": {"agree": 4, "disagree": 0, "too_close_to_tell": 2}, "on_each_pair's_order": {"agree": 14, "disagree": 0, "too_close_to_tell": 1}}, "PBEsol against r²SCAN+rVV10": {"on_each_member's_sign": {"agree": 4, "disagree": 0, "too_close_to_tell": 2}, "on_each_pair's_order": {"agree": 14, "disagree": 0, "too_close_to_tell": 1}, "mean_difference": -0.0583, "mean_absolute_difference_as_percent_of_the_mean_size": 11.2, "mean_absolute_difference_in_changes_between_members_as_percent_of_their_mean_size": 10.9}, "LDA against r²SCAN+rVV10": {"on_each_member's_sign": {"agree": 4, "disagree": 0, "too_close_to_tell": 2}, "on_each_pair's_order": {"agree": 14, "disagree": 0, "too_close_to_tell": 1}, "mean_difference": -0.0317, "mean_absolute_difference_as_percent_of_the_mean_size": 10.3, "mean_absolute_difference_in_changes_between_members_as_percent_of_their_mean_size": 11.6}, "RPBE against r²SCAN+rVV10": {"on_each_member's_sign": {"agree": 4, "disagree": 0, "too_close_to_tell": 2}, "on_each_pair's_order": {"agree": 14, "disagree": 0, "too_close_to_tell": 1}, "mean_difference": -0.0633, "mean_absolute_difference_as_percent_of_the_mean_size": 10.0, "mean_absolute_difference_in_changes_between_members_as_percent_of_their_mean_size": 9.9}, "TASK against r²SCAN+rVV10": {"on_each_member's_sign": {"agree": 4, "disagree": 0, "too_close_to_tell": 2}, "on_each_pair's_order": {"agree": 14, "disagree": 0, "too_close_to_tell": 1}, "mean_difference": 0.0867, "mean_absolute_difference_as_percent_of_the_mean_size": 14.4, "mean_absolute_difference_in_changes_between_members_as_percent_of_their_mean_size": 15.3}}}, {"quantity": "the top electrode's effective screening length, in Å", "methods_and_checks": ["Each is a shorted, periodic stack at 0 K, relaxed in r²SCAN+rVV10 in VASP from one domain, with interfaces that the learned potential PET-MAD proposed. The other methods are single points on that structure. The electrodes are strained onto the film, by amounts and in cells that can differ between members. An alloy is one ordered arrangement. A stack with an electrode of pure Fe, Co or Ni has collinear spin, and any other has no spin, even if it's magnetic. A barrier is the distance from the Fermi level to the film's band edge, extrapolated to its outermost cations along the straight line of the electrostatic potential at its middle's atoms, whose slope is the field. In a polar (001) fluorite that line is fitted with a tail from each face, which falls to 31% a plane, so its field is the one that the middle would have without the faces' distortions. The effective screening length is ε₀ times the barrier's change on switching, over the displacement field's. A cubic electrode on a perovskite starts from one registry in both polarities, and otherwise each polarity has its own lowest interfaces. A change in their bonding can outweigh the imperfect screening, and reverse the sign. The barriers' changes on switching also miss our mark. Eight are a mean of 0.7 eV (130%) from measured ones, which is worse than guessing no change. SrRuO₃'s screening length on BaTiO₃ is 2.1 and 3.4 times two measured ones. An electrode twice as thick moved two stacks' changes by 0.05 eV (14 and 10%). Faces of nearly the same energy can have very different barriers, and the search can miss a lower one. Between HfO₂, Hf₀.₅Zr₀.₅O₂ and ZrO₂ on one electrode, beyond the usual shift between those films, 30% of the barriers differed by over 0.25 eV (14% of their mean), and the worst by 2.5 eV, which can reverse the change on switching. So such a difference may come from the face that was found, and not from the film or electrode."], "members": [{"member": "1 N removed and 1 O added for each outermost cation", "note": "It has doubts on a distorted electrode and the k-mesh.", "r²SCAN+rVV10": 0.07}, {"member": "1/3 F added for each outermost cation", "note": "The film is reconstructed at the face that the polarisation points towards, which can move a barrier by several tenths of an eV. It has doubts on a distorted electrode. ", "r²SCAN+rVV10": 0.007}, {"member": "1/3 H added for each outermost cation", "note": "It has doubts on a distorted electrode.", "r²SCAN+rVV10": -0.001}, {"member": "1/3 N removed and 1/3 O added for each outermost cation", "note": "It has doubts on a distorted electrode and the k-mesh.", "r²SCAN+rVV10": 0.024}, {"member": "1/3 O added for each outermost cation", "note": "It has doubts on a distorted electrode and the k-mesh. ", "r²SCAN+rVV10": 0.04}, {"member": "no change", "note": "It has doubts on a distorted electrode.", "r²SCAN+rVV10": 0.0}]}, {"quantity": "the built-in voltage, as the top's electron barrier less the bottom's at no displacement field, in V", "methods_and_checks": ["Each is a shorted, periodic stack at 0 K, relaxed in r²SCAN+rVV10 in VASP from one domain, with interfaces that the learned potential PET-MAD proposed. The other methods are single points on that structure. The electrodes are strained onto the film, by amounts and in cells that can differ between members. An alloy is one ordered arrangement. A stack with an electrode of pure Fe, Co or Ni has collinear spin, and any other has no spin, even if it's magnetic. A barrier is the distance from the Fermi level to the film's band edge, extrapolated to its outermost cations along the straight line of the electrostatic potential at its middle's atoms, whose slope is the field. In a polar (001) fluorite that line is fitted with a tail from each face, which falls to 31% a plane, so its field is the one that the middle would have without the faces' distortions. The four built-in voltages that we checked against measurements were a mean of 1.3 V (about 190%) off, and two had the wrong sign. Faces of nearly the same energy can have very different barriers, and the search can miss a lower one. Between HfO₂, Hf₀.₅Zr₀.₅O₂ and ZrO₂ on one electrode, beyond the usual shift between those films, 30% of the barriers differed by over 0.25 eV (14% of their mean), and the worst by 2.5 eV, which can reverse the change on switching. So such a difference may come from the face that was found, and not from the film or electrode."], "members": [{"member": "1 N removed and 1 O added for each outermost cation", "note": "It has doubts on a distorted electrode and the k-mesh.", "r²SCAN+rVV10": -1.74, "PBEsol": -1.56, "LDA": -1.58, "RPBE": -1.57, "TASK": -2.03}, {"member": "1/3 F added for each outermost cation", "note": "The film is reconstructed at the face that the polarisation points towards, which can move a barrier by several tenths of an eV. It has doubts on a distorted electrode. ", "r²SCAN+rVV10": -0.54, "PBEsol": -0.47, "LDA": -0.49, "RPBE": -0.49, "TASK": -0.58}, {"member": "1/3 H added for each outermost cation", "note": "It has doubts on a distorted electrode.", "r²SCAN+rVV10": -0.13, "PBEsol": -0.1, "LDA": -0.1, "RPBE": -0.11, "TASK": -0.14}, {"member": "1/3 N removed and 1/3 O added for each outermost cation", "note": "It has doubts on a distorted electrode and the k-mesh.", "r²SCAN+rVV10": -0.47, "PBEsol": -0.42, "LDA": -0.43, "RPBE": -0.43, "TASK": -0.52}, {"member": "1/3 O added for each outermost cation", "note": "It has doubts on a distorted electrode and the k-mesh. ", "r²SCAN+rVV10": -0.74, "PBEsol": -0.68, "LDA": -0.69, "RPBE": -0.68, "TASK": -0.83}], "agreement": {"margin": 0.05, "all methods": {"on_each_member's_sign": {"agree": 5, "disagree": 0}, "on_each_pair's_order": {"agree": 9, "disagree": 0, "too_close_to_tell": 1}}, "PBEsol against r²SCAN+rVV10": {"on_each_member's_sign": {"agree": 5, "disagree": 0}, "on_each_pair's_order": {"agree": 9, "disagree": 0, "too_close_to_tell": 1}, "mean_difference": 0.078, "mean_absolute_difference_as_percent_of_the_mean_size": 10.8, "mean_absolute_difference_in_changes_between_members_as_percent_of_their_mean_size": 9.2}, "LDA against r²SCAN+rVV10": {"on_each_member's_sign": {"agree": 5, "disagree": 0}, "on_each_pair's_order": {"agree": 10, "disagree": 0}, "mean_difference": 0.066, "mean_absolute_difference_as_percent_of_the_mean_size": 9.1, "mean_absolute_difference_in_changes_between_members_as_percent_of_their_mean_size": 7.7}, "RPBE against r²SCAN+rVV10": {"on_each_member's_sign": {"agree": 5, "disagree": 0}, "on_each_pair's_order": {"agree": 10, "disagree": 0}, "mean_difference": 0.068, "mean_absolute_difference_as_percent_of_the_mean_size": 9.4, "mean_absolute_difference_in_changes_between_members_as_percent_of_their_mean_size": 9.2}, "TASK against r²SCAN+rVV10": {"on_each_member's_sign": {"agree": 5, "disagree": 0}, "on_each_pair's_order": {"agree": 10, "disagree": 0}, "mean_difference": -0.096, "mean_absolute_difference_as_percent_of_the_mean_size": 13.3, "mean_absolute_difference_in_changes_between_members_as_percent_of_their_mean_size": 17.5}}}, {"quantity": "the energy polarised upwards less downwards, in J/m²", "methods_and_checks": ["Each is a shorted, periodic stack at 0 K, relaxed in r²SCAN+rVV10 in VASP from one domain, with interfaces that the learned potential PET-MAD proposed. The other methods are single points on that structure. The electrodes are strained onto the film, by amounts and in cells that can differ between members. An alloy is one ordered arrangement. A stack with an electrode of pure Fe, Co or Ni has collinear spin, and any other has no spin, even if it's magnetic. These energies have no measured values to be checked against. Faces of nearly the same energy can have very different barriers, and the search can miss a lower one. Between HfO₂, Hf₀.₅Zr₀.₅O₂ and ZrO₂ on one electrode, beyond the usual shift between those films, 30% of the barriers differed by over 0.25 eV (14% of their mean), and the worst by 2.5 eV, which can reverse the change on switching. So such a difference may come from the face that was found, and not from the film or electrode."]}, {"quantity": "the energy of the change, with the film polarised upwards, in eV for each atom or OH added, removed or replaced, against the gases' molecules", "methods_and_checks": ["Each is a shorted, periodic stack at 0 K, relaxed in r²SCAN+rVV10 in VASP from one domain, with interfaces that the learned potential PET-MAD proposed. The other methods are single points on that structure. The electrodes are strained onto the film, by amounts and in cells that can differ between members. An alloy is one ordered arrangement. A stack with an electrode of pure Fe, Co or Ni has collinear spin, and any other has no spin, even if it's magnetic. These energies have no measured values to be checked against. Faces of nearly the same energy can have very different barriers, and the search can miss a lower one. Between HfO₂, Hf₀.₅Zr₀.₅O₂ and ZrO₂ on one electrode, beyond the usual shift between those films, 30% of the barriers differed by over 0.25 eV (14% of their mean), and the worst by 2.5 eV, which can reverse the change on switching. So such a difference may come from the face that was found, and not from the film or electrode."], "members": [{"member": "1 N removed and 1 O added for each outermost cation", "note": "It has doubts on a distorted electrode and the k-mesh.", "r²SCAN+rVV10": -2.47, "PBEsol": -2.44, "LDA": -2.54, "RPBE": -2.39}, {"member": "1/3 F added for each outermost cation", "note": "The film is reconstructed at the face that the polarisation points towards, which can move a barrier by several tenths of an eV. It has doubts on a distorted electrode. ", "r²SCAN+rVV10": -1.97, "PBEsol": -1.75, "LDA": -2.1, "RPBE": -1.4}, {"member": "1/3 H added for each outermost cation", "note": "It has doubts on a distorted electrode.", "r²SCAN+rVV10": 0.22, "PBEsol": 0.05, "LDA": -0.12, "RPBE": 0.47}, {"member": "1/3 N removed and 1/3 O added for each outermost cation", "note": "It has doubts on a distorted electrode and the k-mesh.", "r²SCAN+rVV10": -3.21, "PBEsol": -3.15, "LDA": -3.23, "RPBE": -3.11}, {"member": "1/3 O added for each outermost cation", "note": "It has doubts on a distorted electrode and the k-mesh. ", "r²SCAN+rVV10": -1.69, "PBEsol": -1.56, "LDA": -2.0, "RPBE": -1.08}], "agreement": {"margin": 0.05, "all methods": {"on_each_member's_sign": {"agree": 4, "disagree": 1}, "on_each_pair's_order": {"agree": 10, "disagree": 0}}, "PBEsol against r²SCAN+rVV10": {"on_each_member's_sign": {"agree": 4, "disagree": 0, "too_close_to_tell": 1}, "on_each_pair's_order": {"agree": 10, "disagree": 0}, "mean_difference": 0.054, "mean_absolute_difference_as_percent_of_the_mean_size": 6.4, "mean_absolute_difference_in_changes_between_members_as_percent_of_their_mean_size": 11.5}, "LDA against r²SCAN+rVV10": {"on_each_member's_sign": {"agree": 4, "disagree": 1}, "on_each_pair's_order": {"agree": 10, "disagree": 0}, "mean_difference": -0.174, "mean_absolute_difference_as_percent_of_the_mean_size": 9.1, "mean_absolute_difference_in_changes_between_members_as_percent_of_their_mean_size": 11.5}, "RPBE against r²SCAN+rVV10": {"on_each_member's_sign": {"agree": 5, "disagree": 0}, "on_each_pair's_order": {"agree": 10, "disagree": 0}, "mean_difference": 0.322, "mean_absolute_difference_as_percent_of_the_mean_size": 16.8, "mean_absolute_difference_in_changes_between_members_as_percent_of_their_mean_size": 20.0}}}, {"quantity": "the energy of the change, with the film polarised downwards, in eV for each atom or OH added, removed or replaced, against the gases' molecules", "methods_and_checks": ["Each is a shorted, periodic stack at 0 K, relaxed in r²SCAN+rVV10 in VASP from one domain, with interfaces that the learned potential PET-MAD proposed. The other methods are single points on that structure. The electrodes are strained onto the film, by amounts and in cells that can differ between members. An alloy is one ordered arrangement. A stack with an electrode of pure Fe, Co or Ni has collinear spin, and any other has no spin, even if it's magnetic. These energies have no measured values to be checked against. Faces of nearly the same energy can have very different barriers, and the search can miss a lower one. Between HfO₂, Hf₀.₅Zr₀.₅O₂ and ZrO₂ on one electrode, beyond the usual shift between those films, 30% of the barriers differed by over 0.25 eV (14% of their mean), and the worst by 2.5 eV, which can reverse the change on switching. So such a difference may come from the face that was found, and not from the film or electrode."], "members": [{"member": "1 N removed and 1 O added for each outermost cation", "note": "It has doubts on a distorted electrode and the k-mesh.", "r²SCAN+rVV10": -3.18, "PBEsol": -2.98, "LDA": -3.03, "RPBE": -3.21}, {"member": "1/3 F added for each outermost cation", "note": "The film is reconstructed at the face that the polarisation points towards, which can move a barrier by several tenths of an eV. It has doubts on a distorted electrode. ", "r²SCAN+rVV10": -1.53, "PBEsol": -1.32, "LDA": -1.6, "RPBE": -1.27}, {"member": "1/3 H added for each outermost cation", "note": "It has doubts on a distorted electrode.", "r²SCAN+rVV10": -0.7, "PBEsol": -0.73, "LDA": -0.8, "RPBE": -0.81}, {"member": "1/3 N removed and 1/3 O added for each outermost cation", "note": "It has doubts on a distorted electrode and the k-mesh.", "r²SCAN+rVV10": -3.64, "PBEsol": -3.43, "LDA": -3.48, "RPBE": -3.67}, {"member": "1/3 O added for each outermost cation", "note": "It has doubts on a distorted electrode and the k-mesh. ", "r²SCAN+rVV10": -2.6, "PBEsol": -2.24, "LDA": -2.57, "RPBE": -2.31}], "agreement": {"margin": 0.05, "all methods": {"on_each_member's_sign": {"agree": 5, "disagree": 0}, "on_each_pair's_order": {"agree": 10, "disagree": 0}}, "PBEsol against r²SCAN+rVV10": {"on_each_member's_sign": {"agree": 5, "disagree": 0}, "on_each_pair's_order": {"agree": 10, "disagree": 0}, "mean_difference": 0.19, "mean_absolute_difference_as_percent_of_the_mean_size": 8.7, "mean_absolute_difference_in_changes_between_members_as_percent_of_their_mean_size": 10.5}, "LDA against r²SCAN+rVV10": {"on_each_member's_sign": {"agree": 5, "disagree": 0}, "on_each_pair's_order": {"agree": 10, "disagree": 0}, "mean_difference": 0.034, "mean_absolute_difference_as_percent_of_the_mean_size": 4.4, "mean_absolute_difference_in_changes_between_members_as_percent_of_their_mean_size": 9.8}, "RPBE against r²SCAN+rVV10": {"on_each_member's_sign": {"agree": 5, "disagree": 0}, "on_each_pair's_order": {"agree": 10, "disagree": 0}, "mean_difference": 0.076, "mean_absolute_difference_as_percent_of_the_mean_size": 6.2, "mean_absolute_difference_in_changes_between_members_as_percent_of_their_mean_size": 14.5}}}]}